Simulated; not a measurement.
{"formula": "RbKHgF6", "space_group": "P3m1", "property": "band gap", "method": {"name": "HSE06, without phonons or spin–orbit coupling, but for the values that name the coupling", "program": "dft", "known_error": "We have no test on such magnets, and in our tests on 44 magnetic insulators of 3d metals HSE06 missed the measured gap by 0.7 eV on average."}, "notes": ["Whether the gap is direct is judged in the zone of the magnetic cell, which is twice as large as the crystal's primitive cell and folds its bands.", "That is with the moments along c, and is only an estimate, since a magnet's band edges may be other states in the two methods.", "The remaining notes are on the crystal's structure and ground state.", "r²SCAN can choose the wrong magnetic order, or give one to a crystal that really has none."], "values": {"band_gap_eV": 2.44, "gap_type": "indirect", "least_direct_gap_eV": 2.51, "band_gap_with_spin_orbit_eV": 2.39, "sizes_of_the_largest_moments_within_atomic_spheres_μB": {"Hg": 0.59, "F": 0.24}}, "structure": {"cell": {"a": 6.025, "c": 4.679}, "sites": [["Rb", "1a", 0, 0, 0], ["K", "1b", "1/3", "2/3", 0.4429], ["Hg", "1c", "2/3", "1/3", 0.7233], ["F", "3d", 0.4952, 0.5048, 0.9502], ["F", "3d", 0.835, 0.165, 0.4871]], "relaxed_in": "r²SCAN", "starting_structure": "a calculated one from the Alexandria database"}, "ground_state": {"method": "r²SCAN", "program": "dft", "energy_above_hull_meV_per_atom": 3, "band_gap_eV": 1.1, "band_gap_with_spin_orbit_eV": 1.05, "magnetic_order": "antiferromagnetic"}, "notes_on_the_results": {"notes": ["The gap with spin–orbit coupling is HSE06's, less the 0.05 eV that the coupling takes from the gap in r²SCAN on this structure.", "The remaining notes are on the crystal's structure and ground state.", "The crystal's relaxation began in space group P3 with 9 atoms in the primitive cell, and ended within 0.03 Å of the higher symmetry of space group P3m1."]}, "run_times": {"this_property": ["HSE06 single point with band energies (18 atoms, 24 k-points, bands at 6 k-points, spin-polarised): 90 s on 16 vCPUs (Intel Xeon)."]}}